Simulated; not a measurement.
{"formula": "Mg2Ga4Sn", "space_group": "P-1", "property": "electric field gradients and quadrupole couplings", "method": {"name": "r²SCAN", "program": "dft", "known_error": "In our tests on 74 crystals, 83 quadrupole couplings of various elements lay typically 10% from the measured ones, and within 25% four times in five, though small ones can be far off."}, "notes": ["The gradients are for atoms at rest. Vzz is the tensor's principal value of largest size. A coupling is the size of eQVzz/h, for the isotope's tabulated quadrupole moment Q (Stone, IAEA, INDC(NDS)-0833, 2021). A site's number counts its element's sites in the structure's order.", "Spin–orbit coupling is left out, which can move the gradients at and beside Sn. In our tests it moved some heavy elements' by next to nothing, and Bi's in Bi₂Se₃ by over half.", "The remaining notes are on the crystal's structure and ground state.", "r²SCAN puts grey tin, the reference for Sn, about 0.1 eV per atom too far below white tin, the metal (against the real difference in Mehl et al., arXiv:2010.07168). So a metal's formation energy can be about 0.1 eV too high for each Sn atom, as our fit to measured intermetallics also finds, with a wide scatter. That changes its energy above the hull only where elemental Sn is a competing phase."], "caution": "Some of these results are doubtful; see the notes after them.", "values": {"sites": {"Mg1": {"Vzz_1e21_V_per_m2": 1.61, "asymmetry": 0.72, "isotope": "25Mg", "quadrupole_coupling_size_MHz": 7.75, "highest_NQR_line_MHz": 2.15}, "Mg2": {"Vzz_1e21_V_per_m2": -0.62, "asymmetry": 0.53, "isotope": "25Mg", "quadrupole_coupling_size_MHz": 2.97, "highest_NQR_line_MHz": 0.849}, "Mg3": {"Vzz_1e21_V_per_m2": -0.57, "asymmetry": 0.9, "isotope": "25Mg", "quadrupole_coupling_size_MHz": 2.75, "highest_NQR_line_MHz": 0.74}, "Ga1": {"Vzz_1e21_V_per_m2": -4.71, "asymmetry": 0.78, "Vzz_axis": "at 37° to its shortest bond (to Ga)", "isotope": "69Ga", "quadrupole_coupling_size_MHz": 19.5, "highest_NQR_line_MHz": 10.7}, "Ga2": {"Vzz_1e21_V_per_m2": -4.14, "asymmetry": 0.25, "Vzz_axis": "at 15° to its shortest bond (to Ga)", "isotope": "69Ga", "quadrupole_coupling_size_MHz": 17.1, "highest_NQR_line_MHz": 8.65}, "Ga3": {"Vzz_1e21_V_per_m2": -3.06, "asymmetry": 0.47, "Vzz_axis": "at 14° to its shortest bond (to Ga)", "isotope": "69Ga", "quadrupole_coupling_size_MHz": 12.6, "highest_NQR_line_MHz": 6.55}, "Ga4": {"Vzz_1e21_V_per_m2": -2.37, "asymmetry": 0.86, "Vzz_axis": "at 22° to its shortest bond (to Ga)", "isotope": "69Ga", "quadrupole_coupling_size_MHz": 9.81, "highest_NQR_line_MHz": 5.47}, "Sn": {"Vzz_1e21_V_per_m2": -8.0, "asymmetry": 0.85}}}, "structure": {"cell": {"a": 6.461, "b": 6.524, "c": 7.924, "alpha": 110.38, "beta": 96.07, "gamma": 108.73}, "sites": [["Mg", "1a", 0, 0, 0], ["Mg", "1h", 0.5, 0.5, 0.5], ["Mg", "2i", 0.0051, 0.2491, 0.4711], ["Ga", "2i", 0.1519, 0.3645, 0.8769], ["Ga", "2i", 0.183, 0.5034, 0.2298], ["Ga", "2i", 0.2606, 0.9716, 0.3144], ["Ga", "2i", 0.393, 0.1839, 0.6834], ["Sn", "2i", 0.3728, 0.8136, 0.8193]], "relaxed_in": "r²SCAN", "starting_structure": "a calculated one from the Alexandria database"}, "ground_state": {"method": "r²SCAN", "program": "dft", "energy_above_hull_meV_per_atom": 111, "magnetic_order": "none"}, "notes_on_the_results": {"notes": ["By Löwdin's projections, Ga1's p orbital along the axis of Vzz holds 0.80 electrons, and the two across it 0.69 each on average; Ga2's p orbital along the axis of Vzz holds 0.94 electrons, and the two across it 0.78 each on average; Ga3's p orbital along the axis of Vzz holds 0.82 electrons, and the two across it 0.79 each on average. These counts move charge from anions to cations, so they compare only between sites with like neighbours, and to about 0.03 electron. In our tests an imbalance of under 0.2 electron followed the gradient poorly.", "At Mg1, Mg2, Mg3 and Sn, a coarser mesh of k-points may change the gradient by up to a quarter, or by 0.04 × 10²¹ V/m² where it is small.", "Where the asymmetry is near 1, Vzz's sign and axis say little.", "The remaining notes are on the crystal's structure and ground state.", "The crystal's relaxation began in space group P1 with 14 atoms in the primitive cell, and ended within 0.03 Å of the higher symmetry of space group P-1."]}, "run_times": {"this_property": ["r²SCAN single point with electric field gradients, 2 runs (14 atoms): 49 s (336 k-points) and 2.4 min (720 k-points) on 16 vCPUs (Intel Xeon).", "r²SCAN single point (14 atoms, 336 k-points): 81 s on 16 vCPUs (Intel Xeon).", "Together these used 73 vCPU-minutes."]}}